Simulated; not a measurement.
{"formula": "Ba2BiNbO6", "space_group": "R-3", "property": "refractive index and optical absorption", "method": {"name": "r²SCAN by independent particles, moved to HSE06's gap, without excitons, local fields, phonons or spin–orbit coupling", "program": "dft", "known_error": "In our tests on 54 crystals with direct gaps over 1.2 eV, it missed the refractive index measured below the gap by 3% on average, while Abbe numbers were about a quarter too high, and absorption near the edge was often only half the measured."}, "notes": ["The onsets share the error of HSE06's gap. In our tests on 25 oxides of early transition metals to which it gave 2 to 4 eV, HSE06 missed the measured gap, mostly an edge of absorption, by 0.4 eV on average, and was usually too wide.", "Coordinates of k are in the reciprocal axes of the conventional cell.", "The remaining notes are on the crystal's structure and ground state.", "With spin–orbit coupling a gap in r²SCAN is usually too narrow, so it needn't be nearer the real one than the gap without."], "caution": "Some of these results are doubtful; see the notes after them.", "structure": {"cell": {"a": 6.095, "c": 14.709}, "sites": [["Ba", "6c", 0, 0, 0.2512], ["Bi", "3a", 0, 0, 0], ["Nb", "3b", 0, 0, 0.5], ["O", "18f", 0.0297, 0.4612, 0.2446]], "relaxed_in": "r²SCAN", "starting_structure": "a calculated one from the Materials Project"}, "values": {"refractive_index_at_long_wavelengths": 2.26, "electronic_permittivity": 5.1, "refractive_index_at_589_nm": 2.35, "refractive_index_at_589_nm_by_polarisation": {"across c": 2.36, "along c": 2.34}, "birefringence_at_long_wavelengths": 0.019, "birefringence_at_589_nm": 0.014, "abbe_number": 17, "onset_of_direct_absorption_at_1_per_μm_eV": 3.2, "onset_above_band_gap_eV": 0.05, "onset_of_direct_absorption_at_10_per_μm_eV": 3.79, "direct_absorption_at_589_nm_per_μm": 0, "efficiency_of_an_ideal_solar_cell_0.5_μm_thick_by_direct_absorption_percent": 2.7}, "ground_state": {"method": "r²SCAN", "program": "dft", "energy_above_hull_meV_per_atom": 22, "magnetic_order": "none"}, "notes_on_the_results": {"notes": ["Every transition is moved up by 0.72 eV, which makes the least direct gap 3.18 eV, as in HSE06. The band gap in HSE06 is 3.15 eV, and without phonons nothing is absorbed between the two.", "The transition across r²SCAN's least direct gap, at the zone-boundary point k = (0.5, 0, 0.5), is allowed: its Kane energy 2|p|²/m is 1.31 eV, as a mean over polarisations (0.80 across c and 2.3 along c).", "The polarisations' onsets lie close together: their spread, from where one reaches 1 per μm to where all do, is 0.05 eV.", "Up to 10 eV, the mean ε₂, smoothed, has peaks of 1.7 at 4.0 eV and 9.2 at 6.0 eV.", "Sunlight (AM1.5G) offers 1.2 mA/cm² above the band gap of 3.15 eV, of which a film 500 nm thick on a mirror, with no reflection at its front, absorbs 1.0. With only the radiative loss of a perfect absorber with that gap, a film's efficiency would be 2.7%.", "Spin–orbit coupling, which is left out, narrows the least direct gap by 0.41 eV, and may move the onsets by as much. A solar cell's efficiency could be far from this one.", "The remaining notes are on the crystal's structure and ground state.", "Without spin–orbit coupling, a wide gap in r²SCAN of an oxide of Bi is typically within about 10% of the measured edge of absorption."]}, "run_times": {"this_property": ["HSE06 single point with band energies (10 atoms, 4×4×4 k-mesh, bands at 2 k-points): 11 s on 16 vCPUs (AMD EPYC).", "r²SCAN single point with independent-particle optics, 2 runs (10 atoms, 5×5×5 k-mesh): 12 s (1 k-point for the optics, 31 empty bands) and 4.5 min (49 empty bands) on 4 vCPUs (Intel Xeon).", "Together these used 22 vCPU-minutes."]}}